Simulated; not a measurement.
{"formula": "MgMoN2", "space_group": "P6_3/mmc", "property": "point defect", "of": {"defect": "Nb on Mo's site"}, "method": {"name": "r²SCAN supercell at one k-point, searched from several starting structures in PBEsol, relaxed in VASP, given its energies by single points in our DFT code, corrected for its size, and set against HSE06's band edges", "program": "VASP 6.6.1 for the supercells' structures, with our DFT code for their energies, our DFT code for the band edges and the permittivity, and pydefect 0.10.1 for the correction", "known_error": "Twenty-four acceptors' levels were 0.26 eV from measured ones on average, and mostly too deep; formation energies were 0.5 eV off for Schottky and Frenkel pairs, nearly all in halides, and a like calculation of neutral oxygen vacancies was 0.8 eV off. All those tests but the oxygen vacancies' had VASP's energies for the supercells, and not our DFT code's. The cells weren't relaxed again in our DFT code, which would usually change the energies only slightly."}, "notes": ["Charges from +1 to −1 were calculated, in a supercell of 96 atoms whose images lie 10.1 Å apart. There, at one mean-value k-point, away from Γ, VASP relaxed seven defect structures with PBEsol, and then, with r²SCAN, the best at each charge that the defect held. A relaxation stops, often at its first step in the second functional, once it is predicted to gain under 4 meV more in the first or 8 meV in the second, and that gain is counted. One that runs out of steps may have up to 50 meV left. The size correction (after Kumagai and Oba) uses a static permittivity of 11.0 to 17.3 by axis.", "Where Nb has a partly filled d or f shell, its levels are less sure, since r²SCAN misplaces such a shell.", "Only the nearest neighbours are listed, so longer bonds may be left out."], "structure": {"cell": {"a": 2.909, "c": 10.527}, "sites": [["Mg", "2a", 0, 0, 0], ["Mo", "2c", "1/3", "2/3", 0.25], ["N", "4f", "1/3", "2/3", 0.6275]], "relaxed_in": "r²SCAN", "starting_structure": "a measured one from the Crystallography Open Database"}, "values": {"host_band_gap_eV": 1.24, "stable_charges": [0, -1], "transition_levels": [{"charges": "0/-1", "above_valence_band_eV": 0.03, "below_conduction_band_eV": 1.22, "kind": "shallow acceptor"}], "formation_energy_with_fermi_level_at_valence_band_top_eV": {"0": 0.0, "-1": 0.03}, "formation_energy_with_fermi_level_in_mid_gap_eV": -0.6, "growth_for_these_energies": {"favours_the_defect": "most", "chemical_potentials_from_elements_at_0_K_eV": {"Nb": -1.04, "Mo": -0.06}, "in_equilibrium_with": ["solid MgNb₂N₃ from our own calculations", "solid Mg₂NbN₃ from the Materials Project"]}}, "ground_state": {"method": "r²SCAN", "program": "our DFT code", "energy_above_hull_meV_per_atom": 0, "magnetic_order": "none"}, "notes_on_the_results": {"notes": ["Aligned by the mean electrostatic potential, HSE06's valence-band top lies 0.35 eV below r²SCAN's, and its conduction-band bottom 0.05 eV above r²SCAN's, whose gap is 0.84 eV with the supercell's settings. Unless it is said below, a deep level stays put while those edges move, so its depth changes by that edge's shift.", "The formation energies and levels are from single points in our DFT code with r²SCAN, at the same k-point, on the structures that VASP relaxed: the perfect cell's and the defect's at a charge of −1. The elements' energies are our DFT code's too, as the chemical potentials are. The structures, the spins, the orbitals that decide which states count and the band masses are VASP's. So are r²SCAN's own gap and band edges above.", "The level (0/−1) is shallow: no deeper state of its hole was found by a search that began in PBEsol, and a hydrogen-like model with a calculated band mass of 0.43 free-electron masses binds it by roughly 0.026 eV.", "At a charge of −1, it has 6 N at 2.17 Å, where Mo had 6 N at 2.12 Å.", "N₂ is taken as no richer than at 1000 K and 1 bar, and all else is at 0 K. With the Fermi level less than 1.22 eV below the conduction-band bottom its energy is below zero, so it would form until it had pushed the Fermi level back.", "The remaining notes are on the crystal's structure and ground state.", "At its size, the gap in r²SCAN is typically 20 to 40% too narrow, by our tests, and can be under half the real one."]}, "run_times": {"this_property": ["Our DFT code, r²SCAN single point, 3 runs: from 4 s (8 atoms, 192 k-points) to 98 s (96 atoms, 1 k-point) on 4 vCPUs, summing to 2.9 min.", "Our DFT code, HSE06 single point with band energies (8 atoms, 243 k-points, bands at 1 k-point): 13 s on 16 vCPUs (AMD EPYC).", "Our DFT code, HSE06 single point (8 atoms, 243 k-points): 11 s on 16 vCPUs (AMD EPYC).", "Our DFT code, r²SCAN single point with band energies (8 atoms, 300 k-points, bands at 4 k-points): 5 s on 4 vCPUs (AMD EPYC).", "Our DFT code, r²SCAN DFPT Γ-point phonons, permittivity and Born charges with their ground state (8 atoms, 243 k-points, 243-point k-mesh for the density and further k-points of its own for the field's response): 12 s on 16 vCPUs (AMD EPYC).", "pydefect, finite-size charge corrections, 6 runs: 2 to 3 s each on 4 vCPUs, summing to 13 s.", "Its runs, timed or not, include those on the perfect crystal, and any on an element, but not those behind its hull of competing phases."]}}